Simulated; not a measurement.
{"formula": "Mg2WO5", "space_group": "Cmcm", "property": "spin–orbit splittings at the band edges", "method": {"name": "r²SCAN with spin–orbit coupling", "program": "dft", "known_error": "In our tests on 11 semiconductors with no atom heavier than tellurium, r²SCAN's split-off energies were typically 5% under the measured ones (in Carrier and Wei, arXiv:cond-mat/0403409), while its gaps are usually too narrow, and its spin splittings have had only one test against measurement (Sakano et al., arXiv:1205.3005)."}, "notes": ["The bands, and so the gap, were made self-consistent with spin–orbit coupling, with no atom moved.", "The crystal has an inversion, which with time reversal keeps every level twofold, so no band's spins are split.", "Coordinates of k are in the reciprocal axes of the conventional cell.", "The remaining notes are on the crystal's structure and ground state.", "The gap in r²SCAN is typically 20 to 30% too narrow, by our tests."], "structure": {"cell": {"a": 3.805, "b": 10.061, "c": 10.003}, "sites": [["Mg", "8f", 0, 0.1425, 0.0578], ["W", "4c", 0, 0.822, 0.25], ["O", "4c", 0, 0.2836, 0.25], ["O", "8f", 0, 0.0449, 0.6242], ["O", "8f", 0, 0.2998, 0.5947]], "relaxed_in": "r²SCAN", "starting_structure": "a calculated one from the Alexandria database"}, "values": {"r²SCAN_gap_without_the_coupling_eV": 2.85, "r²SCAN_gap_with_the_coupling_eV": 2.82, "valence_top_at": "Γ", "conduction_bottom_at": "zone-boundary point k = (0, 1, 0)", "valence_spin_splitting_meV": 0, "valence_spin_splitting_coefficient_α_eV_Å": 0, "conduction_spin_splitting_meV": 0, "conduction_spin_splitting_coefficient_α_eV_Å": 0}, "ground_state": {"method": "r²SCAN", "program": "dft", "energy_above_hull_meV_per_atom": 74, "magnetic_order": "none"}, "notes_on_the_results": {"notes": ["Without the coupling, neither edge is a threefold level that lies clear of the other bands, so no split-off energy is given."]}, "run_times": {"this_property": ["r²SCAN+SOC single point with band energies (16 atoms, 48 k-points, with a search for the band edges over many further k-points): 78 s on 16 vCPUs (AMD EPYC)."]}}